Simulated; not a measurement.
{"formula": "TaVSn", "space_group": "I4mm", "property": "orbital make-up of the electronic states", "method": {"name": "r²SCAN, with Löwdin's projections of the states", "program": "our DFT code", "known_error": "In our tests on 61 crystals, our DFT code and VASP agreed within 0.05 eV on a centre and 1 point on a share nine times in ten, but another choice of orbitals often changes a share by 10 to 60% of itself, and typically moves a centre by 0.1 eV, or by 0.3 for an early metal's d and 0.7 for a metal's p."}, "notes": ["Our DFT code projects the states on free atoms' orbitals, made orthogonal by Löwdin's method, and our own script averages over energy, so counts and shares are approximate.", "A shell's centre is the mean energy of the middle 80% of its filled states, over all its element's atoms, and its marks are the means around their 10% and 90% points. Its count includes its share of the bonds, so a formally empty shell has one too.", "Energies are from the Fermi level, and states are counted down to −17 eV. A shell may have gaps between its marks, so its centre is a mean and needn't be a level. Weight in a distant band can pull a mark far out, and the centre too.", "Densities of states are of both spins, and are converged to about 5%, except beside narrow peaks and in dips. Those at the Fermi level are averaged over about 0.1 eV, so beside a steep edge they take in its tail.", "The rest of the states lies in shells that aren't named, such as most elements' outer s, or in no orbital, as between the atoms. Most metals' empty p shells aren't projected on, so their neighbours' counts and shares take in part of that weight.", "These states are calculated without spin–orbit coupling, which would split Sn 5p and Ta 5d.", "The remaining notes are on the crystal's structure and ground state.", "r²SCAN puts grey tin, the reference for Sn, about 0.1 eV per atom too far below white tin, the metal (against the real difference in Mehl et al., arXiv:2010.07168). So a metal's formation energy can be about 0.1 eV too high for each Sn atom, as our fit to measured intermetallics also finds, with a wide scatter. That changes its energy above the hull only where elemental Sn is a competing phase."], "caution": "The crystal's structure or ground state is in some doubt; see the notes after the results.", "values": {"filled_shells": {"Ta 5d": {"electrons_per_atom": 4.2, "centre_eV": -2.22, "lower_mark_eV": -5.3, "upper_mark_eV": -0.6}, "V 3d": {"electrons_per_atom": 4.0, "centre_eV": -1.61, "lower_mark_eV": -3.8, "upper_mark_eV": -0.4}, "Sn 5s": {"electrons_per_atom": 1.3, "centre_eV": -8.58, "lower_mark_eV": -10.4, "upper_mark_eV": -4.6}, "Sn 5p": {"electrons_per_atom": 2.9, "centre_eV": -3.8, "lower_mark_eV": -6.8, "upper_mark_eV": -1.4}}, "states_at_the_fermi_level_per_eV_per_atom": 0.39, "mean_states_per_eV_per_atom_in_ranges_from_the_fermi_level": {"−1.5 to 0 eV": 0.9, "−0.3 to 0 eV": 0.46, "0 to 0.3 eV": 0.54, "0 to 1.5 eV": 0.79}, "shares_at_the_fermi_level_percent": {"V 3d": 54, "Ta 5d": 34, "Sn 5p": 5, "Sn 5s": 1, "the rest": 5}, "states_at_the_fermi_level_per_eV_per_atom_of_its_element": {"Ta 5d": 0.4, "V 3d": 0.64, "Sn 5s": 0.012, "Sn 5p": 0.061}}, "structure": {"cell": {"a": 3.408, "c": 8.987}, "sites": [["Ta", "2a", 0, 0, 0], ["V", "2a", 0, 0, 0.3566], ["Sn", "2a", 0, 0, 0.6831]], "relaxed_in": "r²SCAN", "starting_structure": "a calculated one from the Alexandria database"}, "ground_state": {"method": "r²SCAN", "program": "our DFT code", "energy_above_hull_meV_per_atom": 94, "magnetic_order": "antiferromagnetic", "kind_of_order_is_decided_in_this_method": false}, "notes_on_the_results": {"notes": ["Within 1.5 eV of the Fermi level the density of states, per eV and atom and averaged over about 0.1 eV, is highest (1.89) at −1.45 eV. It stays above half of that from −2.12 to −1.23 eV, which reaches beyond those 1.5 eV. Within 1.5 eV of the Fermi level it is lowest (0.38) at −0.05 eV.", "The remaining notes are on the crystal's structure and ground state.", "The magnetic order is undecided, since the lowest states are too close to rank with confidence. DFT often gives a metal weak moments that the real one lacks, so this one's may not be real."]}, "run_times": {"this_property": ["Our DFT code, r²SCAN single point with density of states, 3 runs (6 atoms, 2,888-point k-mesh for the density of states, spin-polarised): from 42 s (400 k-points) to 80 s (1,536 k-points) on 16 vCPUs (AMD EPYC), summing to 2.8 min."]}}